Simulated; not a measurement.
{"formula": "Fe3Si2O8", "space_group": "P2_1/c", "property": "magnetic ground state among collinear orders", "method": {"name": "r²SCAN+U (U = 2.5 eV on Fe)", "program": "dft", "known_error": "On oxides and halides with a U in our tests, it told rightly whether a magnet has a net moment or is an antiferromagnet in 158 of 184, missed measured ordered moments by 0.3 μB on average, and gave an order to 10 of 11 that really have none. Its competing phases and elements may have used one too. Put on one zero, their energies agreed within 0.13 meV per atom in nine of ten, but about one magnetic run in fifty ended in another state."}, "notes": ["The moments are spins alone, and a site's is that within a sphere whose radius is about 0.4 of its atom's shortest bond.", "A label such as Fe1 counts that element's sites, in the structure's order.", "In our tests on oxides, the gap in r²SCAN with a U missed measured ones by 0.5 eV on average, and was about as often too wide as too narrow."], "caution": "Some of these results are doubtful; see the notes after them.", "values": {"magnetic_order": "antiferromagnetic", "kind_of_order_is_decided_in_this_method": true, "net_moment_μB_per_formula_unit": 0.0, "site_moments_μB": {"Fe1": [3.45, -3.45], "Fe2": [3.98, -3.98], "O2": [0.1, -0.1], "O3": [0.06, -0.06]}, "list_of_orders": [{"order": "the ground state's order (spins opposed in none of the Fe1–Fe2 pairs at 3.20 Å, all at 3.64 Å, all of the Fe2–Fe2 pairs at 3.72 Å, all at 3.91 Å and all of the Fe1–Fe1 pairs at 5.65 Å)", "energy_meV_per_magnetic_atom": -67}, {"order": "spins opposed in half of the Fe1–Fe2 pairs at 3.20 Å, half at 3.64 Å, all of the Fe2–Fe2 pairs at 3.72 Å, all at 3.91 Å and none of the Fe1–Fe1 pairs at 5.65 Å", "energy_meV_per_magnetic_atom": -63}, {"order": "spins opposed in half of the Fe1–Fe2 pairs at 3.20 Å, half at 3.64 Å, all of the Fe2–Fe2 pairs at 3.72 Å, all at 3.91 Å and all of the Fe1–Fe1 pairs at 5.65 Å", "energy_meV_per_magnetic_atom": -63}, {"order": "spins opposed in all of the Fe1–Fe2 pairs at 3.20 Å, all at 3.64 Å, all of the Fe2–Fe2 pairs at 3.72 Å, none at 3.91 Å and none of the Fe1–Fe1 pairs at 5.65 Å", "energy_meV_per_magnetic_atom": -61}, {"order": "parallel spins", "energy_meV_per_magnetic_atom": 0}]}, "structure": {"cell": {"a": 5.808, "b": 4.834, "c": 10.199, "beta": 91.19}, "sites": [["Fe", "2a", 0, 0, 0], ["Fe", "4e", 0.2599, 0.0015, 0.7267], ["Si", "4e", 0.249, 0.5561, 0.9035], ["O", "4e", 0.0296, 0.7216, 0.8296], ["O", "4e", 0.2357, 0.2241, 0.8938], ["O", "4e", 0.2408, 0.6695, 0.0531], ["O", "4e", 0.4556, 0.695, 0.8183]], "relaxed_in": "r²SCAN+U (U = 2.5 eV on Fe)", "starting_structure": "a calculated one from the Materials Project"}, "ground_state": {"method": "r²SCAN+U", "program": "dft", "energy_above_hull_meV_per_atom": 44}, "notes_on_the_results": {"notes": ["By their coarse meshes of k-points, the list's energies can be several meV off.", "Spins are parallel out to 3.20 Å, and opposed in all of the Fe1–Fe2 pairs at 3.65 Å and in all of the Fe2–Fe2 pairs at 3.71 Å. The spins form alternating (101) layers, 2.5 Å apart.", "This is the lowest state found from 20 collinear starts. The list's distances and energies, per Fe, are from rougher runs with fewer k-points, on the structure relaxed from parallel spins. With the two compared states relaxed and with the full k-points, this state lies 69 meV per Fe below parallel spins. The list leaves out further states, from −54 up.", "The electrons with a U may settle in several states, and this is the lowest that a search found in this cell."]}}